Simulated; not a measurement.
{"material": "TiAl", "space_group": "P4/mmm (123)", "method": "Plane-wave PAW DFT in our DFT code, on a perfect, fully ordered crystal, which may really be disordered, or stable only at another pressure or temperature. The main method, r²SCAN, relaxed it at 0 K within its space group, and searched its primitive cell for a lower electronic or magnetic state. Its Fermi surface is in r²SCAN, PBEsol, LAK (the meta-GGA of Lebeda, Aschebrock and Kümmel) and HSE06, all from that structure and any moments, with no further search. Spin–orbit coupling is left out unless it's named. The interpolated bands were cut into sheets at a row of energies, for a thermal mean at 295 K, and Chambers's formula was summed over the electrons' semiclassical orbits on them, without magnetic breakdown. Except in any section on phonons, the scattering isn't calculated. Every state is assumed to have either the same mean free path λ or the same relaxation time, whose size then cancels from the weak-field Hall coefficient.", "definitions": "The Hall tensor R is that of E = (R B) × J, and is negative for electrons. Its mean is a third of its trace. The Hall density is 1/|eR|, from that mean, and counts the carriers only for a single round pocket. ρλ is the resistivity times an equal path, and its mean is that of the mean conductivity. The Hall mobility is the size of the mean R over the mean resistivity, so in an anisotropic metal it mixes directions. It's left out where the anisotropy is extreme, or puts it above the mobility for every choice of axes. The ballistic conductance is per area of the named plane. x lies along a, y in the plane of a and b, and z at right angles to both.", "tests": "Our tests, as shares of a Hall tensor's largest component (or of 0.5e-10 m³/C, if that is more), for assumed scattering: in the main method, finer meshes and sheets moved about 4,000 metals' tensors at 0 K by a median 0.3%, about one in 100 by over 10%, and the worst by 56%. Our own sum over the triangles stands in for the orbits where the usual sheets failed, where ρλ differs over tenfold between directions, or where the tensors at 0 and 295 K lie very far apart. In PBEsol, VASP with BoltzTraP2 repeated 131 cells of up to 8 atoms within a median 2.5% for equal paths and 5% for equal times, though a tenth were over about 20% off, and the worst 73%. The finer settings moved the mean transverse magnetoresistance at 100 T nm by a median 0.3% of itself and up to 20%, where it's over 0.001%. HSE06's k-mesh is twice as coarse as the others', and neither it nor the phonons' meshes were tested.", "lab_check": "Our Hall coefficients missed their lab check, which was fixed beforehand for equal paths. In 15 nonmagnetic compounds at room temperature, two of them silicides and none an aluminide, the main method's differed from the measured ones by a median 59%, with one sign wrong, and 5 of 14 elements' signs were wrong too. For equal times the compounds' differed by 57%, with no sign wrong. With the phonons' own scattering they differed by 39%, with no sign wrong, in the 14 that gave a value. Most of the measurements are of films or were read off figures, and three doubtful ones were left out. Other studies of three of our worst misses, which we looked for only afterwards, differ from those used by up to tenfold and lie nearer to ours, so these figures may overstate our errors up to twofold.", "series": ["The Al–Ti system: Hall coefficients", "Crystals in P4/mmm with 1 Ti and 1 X in the primitive cell: Hall coefficients"], "doubts": ["Some of these results are doubtful; see the notes after them."], "with_the_phonons'_scattering": {"method": "The linearised Boltzmann equation was solved at 295 K, at each functional's own 0 K lattice and without spin–orbit coupling, with harmonic phonons and their couplings from density-functional perturbation theory. It leaves out thermal expansion, anharmonicity, defects and all other scattering. The mean free path is ρλ over the resistivity, averaged over three axes.", "by_method": {"r²SCAN": {"Hall_coefficient_1e-10_m3_C": {"field along a": -1.49, "field along c": -0.275, "mean": -1.08}, "resistivity_uohm_cm": {"along a": 13.9, "along c": 25.6, "mean": 16.4}, "mean_free_path_nm": 5.43, "Hall_mobility_cm2_V_s": 6.6, "cell_lengths_A": [2.812, 2.812, 4.063]}, "PBEsol": {"Hall_coefficient_1e-10_m3_C": {"field along a": -1.23, "field along c": -0.178, "mean": -0.881}, "resistivity_uohm_cm": {"along a": 16.0, "along c": 28.9, "mean": 18.8}, "mean_free_path_nm": 4.52, "Hall_mobility_cm2_V_s": 4.7, "cell_lengths_A": [2.795, 2.795, 4.038]}, "RPBE": {"Hall_coefficient_1e-10_m3_C": {"field along a": -1.31, "field along c": -0.25, "mean": -0.954}, "resistivity_uohm_cm": {"along a": 16.5, "along c": 29.7, "mean": 19.4}, "mean_free_path_nm": 4.62, "Hall_mobility_cm2_V_s": 4.9, "cell_lengths_A": [2.846, 2.846, 4.106]}}, "the_resistivity's_lab_check": "This method missed its lab check. At room temperature the main method differed from the measured phonon-limited resistivities of 10 compounds by a factor of 1.6 on average (7 too low). Studies of one compound can differ by 70%. It differed from 16 less certain values, most of which include defects' resistance, by a factor of 1.9 on average (15 too low)."}, "Hall_coefficient_at_295_K_for_assumed_scattering_1e-10_m3_C": {"r²SCAN": {"equal_mean_free_paths": {"field along a": -0.352, "field along c": 0.357, "mean": -0.115}, "equal_relaxation_times": {"field along a": -1.18, "field along c": -0.509, "mean": -0.954}}, "PBEsol": {"equal_mean_free_paths": {"field along a": -0.299, "field along c": 0.562, "mean": -0.012}, "equal_relaxation_times": {"field along a": -1.34, "field along c": -0.496, "mean": -1.06}}, "LAK": {"equal_mean_free_paths": {"field along a": -0.337, "field along c": 0.298, "mean": -0.125}, "equal_relaxation_times": {"field along a": -1.09, "field along c": -0.481, "mean": -0.887}}, "HSE06": {"equal_mean_free_paths": {"field along a": -0.516, "field along c": 0.034, "mean": -0.333}, "equal_relaxation_times": {"field along a": -0.669, "field along c": -0.446, "mean": -0.594}}}, "its_mean_for_equal_paths": {"sign": "It's within 0.05e-10 m³/C of zero in at least one method, so its sign is unsure.", "range_across_methods_1e-10_m3_C": 0.321, "as_percent_of_their_mean_size": 220.0}, "from_that_mean": {"r²SCAN": {"sign": "as of electrons", "Hall_density_1e22_per_cm3": 54.1, "Hall_density_per_atom": 8.68, "Hall_mobility_for_each_nm_of_path_cm2_V_s": 0.127}, "LAK": {"sign": "as of electrons", "Hall_density_1e22_per_cm3": 49.8, "Hall_density_per_atom": 8.0, "Hall_mobility_for_each_nm_of_path_cm2_V_s": 0.137}, "HSE06": {"sign": "as of electrons", "Hall_density_1e22_per_cm3": 18.7, "Hall_density_per_atom": 3.01, "Hall_mobility_for_each_nm_of_path_cm2_V_s": 0.346}}, "by_band_in_r²SCAN_for_equal_paths": {"about": "The bands near the Fermi level, upwards in energy, but for those with next to no part. Two that a screw axis sticks together on a face of the zone count as one.", "bands": [{"percent_of_the_conductivity": 1.7, "part_of_the_mean_Hall_coefficient_1e-10_m3_C": 0.342}, {"percent_of_the_conductivity": 94.9, "part_of_the_mean_Hall_coefficient_1e-10_m3_C": -0.128}, {"percent_of_the_conductivity": 3.0, "part_of_the_mean_Hall_coefficient_1e-10_m3_C": -0.253}, {"percent_of_the_conductivity": 0.4, "part_of_the_mean_Hall_coefficient_1e-10_m3_C": -0.076}]}, "magnetoresistance": {"about": "The rise of the resistivity in a field, in % and to no finer than 0.001, for equal paths. It depends only on the field times the path. A mean is over fields and currents along x, y and z. These values have no lab check.", "transverse_mean": {"r²SCAN": {"100 T nm": 0.65, "1000 T nm": 20.0}, "PBEsol": {"100 T nm": 0.68, "1000 T nm": 21.0}, "LAK": {"100 T nm": 0.63, "1000 T nm": 19.0}, "HSE06": {"100 T nm": 0.61, "1000 T nm": 18.0}}, "longitudinal_mean": {"r²SCAN": {"100 T nm": 0.35, "1000 T nm": 11.0}, "PBEsol": {"100 T nm": 0.35, "1000 T nm": 11.0}, "LAK": {"100 T nm": 0.36, "1000 T nm": 11.0}, "HSE06": {"100 T nm": 0.41, "1000 T nm": 11.0}}, "in_r²SCAN_at_100_T_nm": {"field along x": {"current along x": 0.39, "current along y": 0.62, "current along z": 0.67}, "field along y": {"current along x": 0.62, "current along y": 0.39, "current along z": 0.67}, "field along z": {"current along x": 0.64, "current along y": 0.64, "current along z": 0.28}}}, "Fermi_surface": {"r²SCAN": {"rho_lambda_1e-16_ohm_m2": {"along a": 8.44, "along c": 10.7, "mean": 9.07}, "mean_speed_1e5_m_s": 4.65, "ballistic_conductance_1e15_S_m2": {"(001)": 0.707, "(100)": 0.838, "(110)": 0.852, "(101)": 0.838, "(111)": 0.853}}, "PBEsol": {"rho_lambda_1e-16_ohm_m2": {"along a": 8.17, "along c": 10.3, "mean": 8.76}, "mean_speed_1e5_m_s": 4.24, "ballistic_conductance_1e15_S_m2": {"(001)": 0.73, "(100)": 0.871, "(110)": 0.878, "(101)": 0.871, "(111)": 0.877}}, "LAK": {"rho_lambda_1e-16_ohm_m2": {"along a": 8.62, "along c": 10.4, "mean": 9.15}, "mean_speed_1e5_m_s": 4.8, "ballistic_conductance_1e15_S_m2": {"(001)": 0.72, "(100)": 0.824, "(110)": 0.837, "(101)": 0.829, "(111)": 0.844}}, "HSE06": {"rho_lambda_1e-16_ohm_m2": {"along a": 8.85, "along c": 11.7, "mean": 9.64}, "mean_speed_1e5_m_s": 5.87, "ballistic_conductance_1e15_S_m2": {"(001)": 0.654, "(100)": 0.781, "(110)": 0.821, "(101)": 0.779, "(111)": 0.82}}}, "at_0_K": {"Hall_coefficient_1e-10_m3_C": {"r²SCAN": {"equal_mean_free_paths": {"field along a": -0.333, "field along c": 0.34, "mean": -0.109}, "equal_relaxation_times": {"field along a": -1.17, "field along c": -0.535, "mean": -0.957}}}, "largest_change_of_a_component_with_finer_meshes_and_sheets_in_r²SCAN": {"equal_mean_free_paths": {"1e-10_m3_C": 0.001, "percent_of_the_largest_component": 0.4}, "equal_relaxation_times": {"1e-10_m3_C": 0.001, "percent_of_the_largest_component": 0.1}}}, "copper_calculated_likewise": {"Hall_coefficient_at_295_K_1e-10_m3_C": {"with_the_phonons'_scattering": {"r²SCAN": -0.399, "PBEsol": -0.389, "RPBE": -0.477}, "equal_mean_free_paths": {"r²SCAN": -0.357, "PBEsol": -0.358, "LAK": -0.35, "HSE06": -0.375}, "equal_relaxation_times": {"r²SCAN": -0.452, "PBEsol": -0.453, "LAK": -0.444, "HSE06": -0.472}}, "transverse_magnetoresistance_at_100_T_nm_percent": {"r²SCAN": 0.027, "PBEsol": 0.027, "LAK": 0.027, "HSE06": 0.028}}, "structure_in_r²SCAN": {"conventional_cell": {"lengths_A": [2.8119, 2.8119, 4.0631], "angles_deg": [90.0, 90.0, 90.0]}, "primitive_vectors_A": [[2.8119, 0.0, 0.0], [0.0, 2.8119, 0.0], [0.0, 0.0, 4.0631]], "fractional_sites": [["Ti", 0.5, 0.5, 0.5], ["Al", 0.0, 0.0, 0.0]]}, "notes_on_the_results": {"doubts": ["For a field along at least one axis, the Hall coefficient's sign depends on the scattering.", "In r²SCAN its bands' parts of the mean Hall coefficient for equal paths nearly cancel, so unequal scattering could change even its sign."]}, "run_times": ["r²SCAN relaxation of the crystal, with a search for lower electronic states, in our DFT code (2 atoms): 42 s on 16 vCPUs (AMD EPYC).", "r²SCAN Fermi sheets at 295 K, with their orbits in a magnetic field, in our DFT code (2 atoms): 803 s on 16 vCPUs (AMD EPYC 9755).", "r²SCAN Fermi sheets at 0 K, with their orbits in a magnetic field, in our DFT code, 2 runs (2 atoms): 14 to 57 s each on 16 vCPUs (AMD EPYC 9755, Intel Xeon).", "PBEsol Fermi sheets at 295 K, with their orbits in a magnetic field, in our DFT code (2 atoms): 385 s on 16 vCPUs (AMD EPYC 9755).", "LAK Fermi sheets at 295 K, with their orbits in a magnetic field, in our DFT code (2 atoms): 119 s on 16 vCPUs (AMD EPYC 9R45).", "HSE06 Fermi sheets at 295 K, with their orbits in a magnetic field, in our DFT code (2 atoms): 365 s on 16 vCPUs (AMD EPYC 9755).", "r²SCAN phonons and their Hall coefficient, in our DFT code (2 atoms): 485 s on 32 vCPUs (AMD EPYC 9755).", "PBEsol relaxation of the crystal, with a search for lower electronic states, in our DFT code (2 atoms): 16 s on 32 vCPUs (AMD EPYC).", "PBEsol phonons and their Hall coefficient, in our DFT code (2 atoms): 340 s on 32 vCPUs (AMD EPYC 9755).", "RPBE relaxation of the crystal, with a search for lower electronic states, in our DFT code (2 atoms): 16 s on 32 vCPUs (AMD EPYC).", "RPBE phonons and their Hall coefficient, in our DFT code (2 atoms): 926 s on 32 vCPUs (Intel Xeon)."]}